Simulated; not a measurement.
{"formula": "Pd6AuTe", "space_group": "Fm-3m", "property": "orbital make-up of the electronic states", "method": {"name": "r²SCAN, with Löwdin's projections of the states", "program": "our DFT code", "known_error": "In our tests on 61 crystals, our DFT code and VASP agreed within 0.05 eV on a centre and 1 point on a share nine times in ten, but another choice of orbitals often changes a share by 10 to 60% of itself, and typically moves a centre by 0.1 eV, or by 0.3 for an early metal's d and 0.7 for a metal's p."}, "notes": ["Our DFT code projects the states on free atoms' orbitals, made orthogonal by Löwdin's method, and our own script averages over energy, so counts and shares are approximate.", "A shell's centre is the mean energy of the middle 80% of its filled states, over all its element's atoms, and its marks are the means around their 10% and 90% points. Its count includes its share of the bonds, so a formally empty shell has one too.", "Energies are from the Fermi level, and states are counted down to −12 eV, or −17 for Te 5s and Te 5p. A shell may have gaps between its marks, so its centre is a mean and needn't be a level. Weight in a distant band can pull a mark far out, and the centre too.", "Densities of states are of both spins, and are converged to about 5%, except beside narrow peaks and in dips. Those at the Fermi level are averaged over about 0.1 eV, so beside a steep edge they take in its tail.", "The rest of the states lies in shells that aren't named, such as most elements' outer s, or in no orbital, as between the atoms. Most metals' empty p shells aren't projected on, so their neighbours' counts and shares take in part of that weight.", "These states are calculated without spin–orbit coupling, which would split Au 5d and Te 5p."], "values": {"filled_shells": {"Pd 4d": {"electrons_per_atom": 9.4, "centre_eV": -2.48, "lower_mark_eV": -4.8, "upper_mark_eV": -0.6}, "Au 5d": {"electrons_per_atom": 9.7, "centre_eV": -4.16, "lower_mark_eV": -5.4, "upper_mark_eV": -1.6}, "Te 5s": {"electrons_per_atom": 1.7, "centre_eV": -12.67, "lower_mark_eV": -13.5, "upper_mark_eV": -3.9}, "Te 5p": {"electrons_per_atom": 3.7, "centre_eV": -5.71, "lower_mark_eV": -7.0, "upper_mark_eV": -2.3}}, "states_at_the_fermi_level_per_eV_per_atom": 0.84, "mean_states_per_eV_per_atom_in_ranges_from_the_fermi_level": {"−1.5 to 0 eV": 1.45, "−0.3 to 0 eV": 1.0, "0 to 0.3 eV": 0.58, "0 to 1.5 eV": 0.4}, "shares_at_the_fermi_level_percent": {"Pd 4d": 76, "Te 5p": 12, "Au 5d": 2, "Te 5s": 1, "the rest": 9}, "states_at_the_fermi_level_per_eV_per_atom_of_its_element": {"Pd 4d": 0.85, "Au 5d": 0.17, "Te 5s": 0.068, "Te 5p": 0.84}}, "structure": {"cell": {"a": 8.003}, "sites": [["Pd", "24d", 0, 0.25, 0.25], ["Au", "4a", 0, 0, 0], ["Te", "4b", 0.5, 0.5, 0.5]], "relaxed_in": "r²SCAN", "starting_structure": "a calculated one, made by putting other elements into a structure from the Materials Project or the Crystallography Open Database and relaxing it with the learned potential PET-OMat"}, "ground_state": {"method": "r²SCAN", "program": "our DFT code", "energy_above_hull_meV_per_atom": 34, "magnetic_order": "none"}, "notes_on_the_results": {"notes": ["Within 1.5 eV of the Fermi level the density of states, per eV and atom and averaged over about 0.1 eV, is highest (2.31) at −1.45 eV. Within 1.5 eV of the Fermi level it is lowest (0.25) at the upper end of that range."]}, "run_times": {"this_property": ["Our DFT code, r²SCAN single point with density of states (8 atoms, 8×8×8 k-mesh, 14×14×14 k-mesh for the density of states): 22 s on 4 vCPUs (AMD EPYC)."]}}